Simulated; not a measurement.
{"formula": "Ra3HgTa2O9", "space_group": "P-3m1", "property": "relaxed structure and formation energy", "method": {"name": "r²SCAN", "program": "dft", "known_error": "On oxides and halides in our tests, it missed measured formation enthalpies by 0.07 eV per atom and volumes by 1% on average."}, "notes": ["A learned potential took the relaxation's first steps, and DFT finished it. No distortion of lower symmetry was looked for, except any that an order of spins or orbitals brings, so the crystal may be unstable against one.", "The values with spin–orbit coupling rest on a further run, with no atom moved. All the others leave it out.", "The hull is built from a list of measured and predicted phases of these elements, in the same method. Most of those were relaxed by a learned potential and then loosely by DFT, which in a few left the potential's cell as it was.", "In our tests the cohesive energies of 22 transition metals missed by 0.4 eV per atom on average, and a compound carries its elements' errors in proportion.", "A label such as Ra1 counts that element's sites, in the structure's order.", "Our list of phases has no other structure of this formula, so none was compared.", "Nearly all the compounds of Ra from which the hull is built are copies of like elements' compounds, so a missing competing phase is likelier than usual.", "Radium has no stable isotope, so this crystal is radioactive.", "In a wide-gap oxide of Ti, V, Nb, Ta, Mo or W, the gap in r²SCAN is typically 0 to 15% below the measured edge of absorption, by our tests."], "values": {"formation_energy_eV_per_atom": -2.831, "energy_above_hull_meV_per_atom": 0, "cohesive_energy_eV_per_atom": 5.92, "band_gap_eV": 3.56, "gap_is_direct": false, "least_direct_gap_eV": 3.93, "density_g_per_cm3": 10.0, "volume_Å3_per_atom": 15.33, "magnetic_order": "none", "formation_energy_with_spin_orbit_eV_per_atom": -2.825, "band_gap_with_spin_orbit_eV": 3.46, "least_direct_gap_with_spin_orbit_eV": 3.77, "dimensions_of_bonding": 3, "is_polar": false, "nearest_neighbours_Å": {"Ta–O": 1.92, "Hg–O": 2.34, "Ra–O": 2.94}, "neighbours": {"Ra1": "12 O (6 at 2.94 and 6 at 2.99 Å) [RaO₁₂ cuboctahedron]", "Ra2": "12 O (6 at 3.00, 3 at 3.04 and 3 at 3.08 Å) [RaO₁₂ cuboctahedron]", "Hg": "6 O at 2.34 Å [HgO₆ octahedron, angles 87 to 93°]", "Ta": "6 O (3 at 1.92 and 3 at 2.11 Å) [TaO₆ octahedron, uneven bonds]", "O1": "2 Ta at 2.11 Å (180° apart) and 4 Ra (2 at 2.99 and 2 at 3.04 Å)", "O2": "1 Ta at 1.92 Å, 1 Hg at 2.34 Å (Ta–O–Hg 176°) and 4 Ra (1 at 2.94, 2 at 3.00 and 1 at 3.08 Å)"}, "shortest_distances_of_other_pairs_Å": {"Ra–Hg": 3.66, "Ra–Ta": 3.66}, "lowest_mixture_of_other_formulas": [{"formula": "Ra5Ta4O15", "space_group": "P-3m1", "share_of_atoms": 0.8, "formation_energy_eV_per_atom": -3.222, "structure_is_by_analogy": true}, {"formula": "RaHgO2", "space_group": "R-3m", "share_of_atoms": 0.133, "formation_energy_eV_per_atom": -1.68, "structure_is_by_analogy": true}, {"formula": "HgO", "space_group": "Pnma", "share_of_atoms": 0.067, "formation_energy_eV_per_atom": -0.403, "structure_is_from": "the Materials Project"}], "energy_above_that_mixture_meV_per_atom": -3}, "structure": {"cell": {"a": 5.981, "c": 7.423}, "sites": [["Ra", "1a", 0, 0, 0], ["Ra", "2d", "1/3", "2/3", 0.3379], ["Hg", "1b", 0, 0, 0.5], ["Ta", "2d", "1/3", "2/3", 0.8361], ["O", "3e", 0.5, 0, 0], ["O", "6i", 0.1795, 0.8205, 0.6923]], "relaxed_in": "r²SCAN", "before_relaxation": {"source": "a guess, made by putting other elements into a known structure and scaling its cell", "space_group": "P-3m1", "cell": {"a": 6.01, "c": 7.436}, "sites": [["Ra", "1a", 0, 0, 0], ["Ra", "2d", "1/3", "2/3", 0.335], ["Hg", "1b", 0, 0, 0.5], ["Ta", "2d", "1/3", "2/3", 0.8323], ["O", "3e", 0.5, 0, 0], ["O", "6i", 0.1769, 0.8231, 0.6876]]}}, "notes_on_the_results": {"notes": ["Through its 12 O, Ra1 shares faces with 6 Ra, 2 Hg and 6 Ta, and corners with 12 Ra. Through its 12 O, Ra2 shares faces with 6 Ra, 3 Hg and 5 Ta, and corners with 12 Ra. Through its 6 O, Hg shares faces with 8 Ra, and corners with 6 Ta. Through its 6 O, Ta shares faces with 8 Ra, and corners with 3 Hg and 3 Ta (Ta–O–Ta 180°).", "The formation energy is relative to bcc Ra, solid Hg, bcc Ta and O₂ molecules.", "No moments survive from a start with parallel spins.", "The band gap is indirect, from a point near k = (0.33, 0, 0.17) to K. The least direct gap lies at L. Here k is in the reciprocal axes of the conventional cell."]}, "run_times": {"relaxation_and_ground_state": ["The learned potential PET-MAD, first guess at the structure, which DFT may not use (15 atoms): 16 s on 4 vCPUs (AMD EPYC).", "r²SCAN single point, 3 runs (15 atoms): from 19 s (36 k-points) to 49 s (36 k-points, spin-polarised) on 4 vCPUs (Intel Xeon), summing to 1.7 min.", "r²SCAN relaxation (15 atoms, 36 k-points, 9 steps): 80 s on 4 vCPUs (Intel Xeon).", "r²SCAN single point with band energies, 4 runs (15 atoms, 36 k-points): from 11 s (bands at 6 k-points) to 23 s (bands at 37 k-points) on 4 vCPUs (Intel Xeon), summing to 74 s.", "r²SCAN+SOC single point with band energies (15 atoms, 36 k-points, bands at 10 k-points): 50 s on 16 vCPUs (Intel Xeon).", "Together these used 31 vCPU-minutes."]}}